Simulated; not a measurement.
{"formula": "Sc2GeSe4", "space_group": "Fd-3m", "property": "electronic permittivity and Born charges", "method": {"name": "HSE06 perturbation theory, with the ions held, on the structure from r²SCAN+rVV10", "program": "dft", "known_error": "In our tests of HSE06 on 19 crystals without moments, the electronic permittivity was typically 2% from the measured one, and at worst 35% too low."}, "notes": ["The indices and the reflectance, at normal incidence, hold well below the gap and above the vibrations, and the polarisability is by Clausius and Mossotti's relation.", "Tensors have x along a and y in the plane of a and b, and a Born tensor is that of the atom at its site's listed position, with a row for each direction of the field.", "The structure's stability wasn't tested in HSE06."], "caution": "Some of these results are doubtful; see the notes after them.", "values": {"electronic_permittivity": 11.1, "refractive_index": 3.33, "principal_refractive_indices": [3.325, 3.325, 3.325], "birefringence": 0.0, "reflectance_below_the_gap": 0.289, "electronic_polarisability_Å3_per_formula_unit": 32.8, "electronic_permittivity_tensor": [[11.1, 0, 0], [0, 11.1, 0], [0, 0, 11.1]], "born_charges_e": [{"site": "Sc", "mean": 3.9, "tensor": [[3.9, -0.17, -0.17], [-0.17, 3.9, -0.17], [-0.17, -0.17, 3.9]]}, {"site": "Ge", "mean": 2.86}, {"site": "Se", "mean": -2.67, "tensor": [[-2.67, -0.8, -0.8], [-0.8, -2.67, -0.8], [-0.8, -0.8, -2.67]]}]}, "structure": {"origin_choice": 2, "cell": {"a": 11.253}, "sites": [["Sc", "16c", 0, 0, 0], ["Ge", "8b", 0.375, 0.375, 0.375], ["Se", "32e", 0.2402, 0.2402, 0.2402]], "relaxed_in": "r²SCAN+rVV10", "starting_structure": "a calculated one from the Open Quantum Materials Database"}, "ground_state": {"method": "r²SCAN+rVV10", "program": "dft", "energy_above_hull_meV_per_atom": 88, "magnetic_order": "none"}, "notes_on_the_results": {"notes": ["Where the gap without exact exchange is narrow or closed, as it is here, HSE06's electronic permittivity can be far off.", "The remaining notes are on the crystal's structure and ground state.", "Another structure of this formula, one built by analogy in space group Pnma, lies 16 meV per atom below the crystal.", "At its size, the gap in r²SCAN+rVV10 is typically 20 to 40% too narrow, by our tests, and can be under half the real one."]}, "run_times": {"this_property": ["HSE06 single point (14 atoms, 3×3×3 k-mesh): 20 s on 16 vCPUs (AMD EPYC).", "HSE06 DFPT permittivity and Born charges with their ground state (14 atoms, 3×3×3 k-mesh, 6×6×6 k-mesh for the field's response in a reduced basis, 2×2×2 k-mesh for the exact exchange in that response): 9.1 min on 32 vCPUs (AMD EPYC).", "Together these used 4.9 vCPU-hours."]}}